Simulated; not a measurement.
{"series": "on hydroxylated bixbyite In₂O₃(111), with 3.4 bridging OH per nm²: a precursor of Si binds at O–H and loses NMe₂ as HNMe₂", "what_changes": "the rest of the precursor", "about": "These values are gathered from the members' own records, and the series may have further members that aren't given here. A pair of members is compared in the methods that have both. The methods disagree on it if two put it in opposite orders, each by more than any stated margin, and it's otherwise too close to tell if one is within that margin. Signs are counted likewise. A percentage is null where the mean size is within the margin. Agreement between methods doesn't show that they're right.", "quantities": [{"quantity": "the barrier from the lowest earlier minimum on the surface to the saddle, in eV", "methods_and_checks": ["Plane-wave PAW DFT on slabs in the DFT code, with no zero-point terms. A learned potential proposed the structures, r²SCAN+rVV10 converged them, and any other method is a single point on those. This sort of step missed our check against measurements. Against 4 measured apparent activation energies, of silanes with silica's OH and of water with Al–CH₃, with zero-point terms added, r²SCAN+rVV10 was off by 0.27 eV on average (31% of their mean size), and too low in 2. On the same structures the error was 0.26 eV (30%) in HSE06-D3(BJ), 0.28 eV (33%) in rev-vdW-DF2, 0.48 eV (56%) in RPBE. Of 5 differences over 0.3 eV between those cases, r²SCAN+rVV10 had the right sign in 3, and was off by 0.45 eV (55%) on average. One reference was measured in supercritical CO₂, and one is our slope through two measured rates. No barrier of a metal precursor, or on a nitride, was checked. As a rough test of energies, one molecule's ligand exchanges in r²SCAN+rVV10 released this share of a whole cycle's measured heat, which includes the film's condensation: 72% for Al₂O₃. RPBE has no dispersion term, so can put a state that dispersion binds, as it does a large adsorbed molecule, far too high. The methods' agreement is therefore also counted without it."], "members": [{"member": "SiH(NMe₂)₃", "note": "Its own record lists a doubt.", "r²SCAN+rVV10": 0.57, "HSE06-D3(BJ)": 0.52, "rev-vdW-DF2": 0.81, "RPBE": 1.48}, {"member": "SiMe₃(NMe₂)", "note": "Its own record lists a doubt. Its saddle is very loose, or another motion's.", "r²SCAN+rVV10": 0.74, "HSE06-D3(BJ)": 0.83, "rev-vdW-DF2": 0.78, "RPBE": 1.07}], "agreement": {"margin": 0.03, "all methods but RPBE": {"on_each_member's_sign": {"agree": 2, "disagree": 0}, "on_each_pair's_order": {"agree": 0, "disagree": 0, "too_close_to_tell": 1}}, "all methods": {"on_each_member's_sign": {"agree": 2, "disagree": 0}, "on_each_pair's_order": {"agree": 0, "disagree": 1}}, "HSE06-D3(BJ) against r²SCAN+rVV10": {"on_each_member's_sign": {"agree": 2, "disagree": 0}, "on_each_pair's_order": {"agree": 1, "disagree": 0}, "mean_difference": 0.02, "mean_absolute_difference_as_percent_of_the_mean_size": 10.7, "mean_absolute_difference_in_changes_between_members_as_percent_of_their_mean_size": 82.4}, "rev-vdW-DF2 against r²SCAN+rVV10": {"on_each_member's_sign": {"agree": 2, "disagree": 0}, "on_each_pair's_order": {"agree": 0, "disagree": 0, "too_close_to_tell": 1}, "mean_difference": 0.14, "mean_absolute_difference_as_percent_of_the_mean_size": 21.4, "mean_absolute_difference_in_changes_between_members_as_percent_of_their_mean_size": 117.6}, "RPBE against r²SCAN+rVV10": {"on_each_member's_sign": {"agree": 2, "disagree": 0}, "on_each_pair's_order": {"agree": 0, "disagree": 1}, "mean_difference": 0.62, "mean_absolute_difference_as_percent_of_the_mean_size": 94.7, "mean_absolute_difference_in_changes_between_members_as_percent_of_their_mean_size": 341.2}}}, {"quantity": "the largest rise on the whole way from the reactants to the products, any desorption included, in eV", "methods_and_checks": ["Plane-wave PAW DFT on slabs in the DFT code, with no zero-point terms. A learned potential proposed the structures, r²SCAN+rVV10 converged them, and any other method is a single point on those. This sort of step missed our check against measurements. Against 4 measured apparent activation energies, of silanes with silica's OH and of water with Al–CH₃, with zero-point terms added, r²SCAN+rVV10 was off by 0.27 eV on average (31% of their mean size), and too low in 2. On the same structures the error was 0.26 eV (30%) in HSE06-D3(BJ), 0.28 eV (33%) in rev-vdW-DF2, 0.48 eV (56%) in RPBE. Of 5 differences over 0.3 eV between those cases, r²SCAN+rVV10 had the right sign in 3, and was off by 0.45 eV (55%) on average. One reference was measured in supercritical CO₂, and one is our slope through two measured rates. No barrier of a metal precursor, or on a nitride, was checked. As a rough test of energies, one molecule's ligand exchanges in r²SCAN+rVV10 released this share of a whole cycle's measured heat, which includes the film's condensation: 72% for Al₂O₃. RPBE has no dispersion term, so can put a state that dispersion binds, as it does a large adsorbed molecule, far too high. The methods' agreement is therefore also counted without it."], "members": [{"member": "SiH(NMe₂)₃", "note": "Its own record lists a doubt.", "r²SCAN+rVV10": 0.57, "HSE06-D3(BJ)": 0.52, "rev-vdW-DF2": 0.81, "RPBE": 1.84}, {"member": "SiMe₃(NMe₂)", "note": "Its own record lists a doubt. Its saddle is very loose, or another motion's.", "r²SCAN+rVV10": 0.74, "HSE06-D3(BJ)": 0.83, "rev-vdW-DF2": 0.78, "RPBE": 1.07}], "agreement": {"margin": 0.03, "all methods but RPBE": {"on_each_member's_sign": {"agree": 2, "disagree": 0}, "on_each_pair's_order": {"agree": 0, "disagree": 0, "too_close_to_tell": 1}}, "all methods": {"on_each_member's_sign": {"agree": 2, "disagree": 0}, "on_each_pair's_order": {"agree": 0, "disagree": 1}}, "HSE06-D3(BJ) against r²SCAN+rVV10": {"on_each_member's_sign": {"agree": 2, "disagree": 0}, "on_each_pair's_order": {"agree": 1, "disagree": 0}, "mean_difference": 0.02, "mean_absolute_difference_as_percent_of_the_mean_size": 10.7, "mean_absolute_difference_in_changes_between_members_as_percent_of_their_mean_size": 82.4}, "rev-vdW-DF2 against r²SCAN+rVV10": {"on_each_member's_sign": {"agree": 2, "disagree": 0}, "on_each_pair's_order": {"agree": 0, "disagree": 0, "too_close_to_tell": 1}, "mean_difference": 0.14, "mean_absolute_difference_as_percent_of_the_mean_size": 21.4, "mean_absolute_difference_in_changes_between_members_as_percent_of_their_mean_size": 117.6}, "RPBE against r²SCAN+rVV10": {"on_each_member's_sign": {"agree": 2, "disagree": 0}, "on_each_pair's_order": {"agree": 0, "disagree": 1}, "mean_difference": 0.8, "mean_absolute_difference_as_percent_of_the_mean_size": 122.1, "mean_absolute_difference_in_changes_between_members_as_percent_of_their_mean_size": 552.9}}}, {"quantity": "the saddle's energy from the gas, in eV", "methods_and_checks": ["Plane-wave PAW DFT on slabs in the DFT code, with no zero-point terms. A learned potential proposed the structures, r²SCAN+rVV10 converged them, and any other method is a single point on those. This sort of step missed our check against measurements. Against 4 measured apparent activation energies, of silanes with silica's OH and of water with Al–CH₃, with zero-point terms added, r²SCAN+rVV10 was off by 0.27 eV on average (31% of their mean size), and too low in 2. On the same structures the error was 0.26 eV (30%) in HSE06-D3(BJ), 0.28 eV (33%) in rev-vdW-DF2, 0.48 eV (56%) in RPBE. Of 5 differences over 0.3 eV between those cases, r²SCAN+rVV10 had the right sign in 3, and was off by 0.45 eV (55%) on average. One reference was measured in supercritical CO₂, and one is our slope through two measured rates. No barrier of a metal precursor, or on a nitride, was checked. As a rough test of energies, one molecule's ligand exchanges in r²SCAN+rVV10 released this share of a whole cycle's measured heat, which includes the film's condensation: 72% for Al₂O₃. RPBE has no dispersion term, so can put a state that dispersion binds, as it does a large adsorbed molecule, far too high. The methods' agreement is therefore also counted without it."], "members": [{"member": "SiH(NMe₂)₃", "note": "Its own record lists a doubt.", "r²SCAN+rVV10": -0.66, "HSE06-D3(BJ)": -0.74, "rev-vdW-DF2": -0.25, "RPBE": 1.84}, {"member": "SiMe₃(NMe₂)", "note": "Its own record lists a doubt. Its saddle is very loose, or another motion's.", "r²SCAN+rVV10": -0.22, "HSE06-D3(BJ)": -0.23, "rev-vdW-DF2": -0.1, "RPBE": 1.1}], "agreement": {"margin": 0.03, "all methods but RPBE": {"on_each_member's_sign": {"agree": 2, "disagree": 0}, "on_each_pair's_order": {"agree": 1, "disagree": 0}}, "all methods": {"on_each_member's_sign": {"agree": 0, "disagree": 2}, "on_each_pair's_order": {"agree": 0, "disagree": 1}}, "HSE06-D3(BJ) against r²SCAN+rVV10": {"on_each_member's_sign": {"agree": 2, "disagree": 0}, "on_each_pair's_order": {"agree": 1, "disagree": 0}, "mean_difference": -0.045, "mean_absolute_difference_as_percent_of_the_mean_size": 10.2, "mean_absolute_difference_in_changes_between_members_as_percent_of_their_mean_size": 15.9}, "rev-vdW-DF2 against r²SCAN+rVV10": {"on_each_member's_sign": {"agree": 2, "disagree": 0}, "on_each_pair's_order": {"agree": 1, "disagree": 0}, "mean_difference": 0.265, "mean_absolute_difference_as_percent_of_the_mean_size": 60.2, "mean_absolute_difference_in_changes_between_members_as_percent_of_their_mean_size": 65.9}, "RPBE against r²SCAN+rVV10": {"on_each_member's_sign": {"agree": 0, "disagree": 2}, "on_each_pair's_order": {"agree": 0, "disagree": 1}, "mean_difference": 1.91, "mean_absolute_difference_as_percent_of_the_mean_size": 434.1, "mean_absolute_difference_in_changes_between_members_as_percent_of_their_mean_size": 268.2}}}, {"quantity": "the adsorption energy, in eV", "methods_and_checks": ["Plane-wave PAW DFT on slabs in the DFT code, with no zero-point terms. A learned potential proposed the structures, r²SCAN+rVV10 converged them, and any other method is a single point on those. This sort of step missed our check against measurements. Against 4 measured apparent activation energies, of silanes with silica's OH and of water with Al–CH₃, with zero-point terms added, r²SCAN+rVV10 was off by 0.27 eV on average (31% of their mean size), and too low in 2. On the same structures the error was 0.26 eV (30%) in HSE06-D3(BJ), 0.28 eV (33%) in rev-vdW-DF2, 0.48 eV (56%) in RPBE. Of 5 differences over 0.3 eV between those cases, r²SCAN+rVV10 had the right sign in 3, and was off by 0.45 eV (55%) on average. One reference was measured in supercritical CO₂, and one is our slope through two measured rates. No barrier of a metal precursor, or on a nitride, was checked. As a rough test of energies, one molecule's ligand exchanges in r²SCAN+rVV10 released this share of a whole cycle's measured heat, which includes the film's condensation: 72% for Al₂O₃. RPBE has no dispersion term, so can put a state that dispersion binds, as it does a large adsorbed molecule, far too high. The methods' agreement is therefore also counted without it."], "members": [{"member": "SiH(NMe₂)₃", "note": "Its own record lists a doubt.", "r²SCAN+rVV10": -1.22, "HSE06-D3(BJ)": -1.26, "rev-vdW-DF2": -1.06, "RPBE": 0.36}, {"member": "SiMe₃(NMe₂)", "note": "Its own record lists a doubt.", "r²SCAN+rVV10": -0.96, "HSE06-D3(BJ)": -1.06, "rev-vdW-DF2": -0.89, "RPBE": 0.03}], "agreement": {"margin": 0.03, "all methods but RPBE": {"on_each_member's_sign": {"agree": 2, "disagree": 0}, "on_each_pair's_order": {"agree": 1, "disagree": 0}}, "all methods": {"on_each_member's_sign": {"agree": 0, "disagree": 1, "too_close_to_tell": 1}, "on_each_pair's_order": {"agree": 0, "disagree": 1}}, "HSE06-D3(BJ) against r²SCAN+rVV10": {"on_each_member's_sign": {"agree": 2, "disagree": 0}, "on_each_pair's_order": {"agree": 1, "disagree": 0}, "mean_difference": -0.07, "mean_absolute_difference_as_percent_of_the_mean_size": 6.4, "mean_absolute_difference_in_changes_between_members_as_percent_of_their_mean_size": 23.1}, "rev-vdW-DF2 against r²SCAN+rVV10": {"on_each_member's_sign": {"agree": 2, "disagree": 0}, "on_each_pair's_order": {"agree": 1, "disagree": 0}, "mean_difference": 0.115, "mean_absolute_difference_as_percent_of_the_mean_size": 10.6, "mean_absolute_difference_in_changes_between_members_as_percent_of_their_mean_size": 34.6}, "RPBE against r²SCAN+rVV10": {"on_each_member's_sign": {"agree": 0, "disagree": 1, "too_close_to_tell": 1}, "on_each_pair's_order": {"agree": 0, "disagree": 1}, "mean_difference": 1.29, "mean_absolute_difference_as_percent_of_the_mean_size": 117.9, "mean_absolute_difference_in_changes_between_members_as_percent_of_their_mean_size": 226.9}}}, {"quantity": "the reaction energy, in eV", "methods_and_checks": ["Plane-wave PAW DFT on slabs in the DFT code, with no zero-point terms. A learned potential proposed the structures, r²SCAN+rVV10 converged them, and any other method is a single point on those. This sort of step missed our check against measurements. Against 4 measured apparent activation energies, of silanes with silica's OH and of water with Al–CH₃, with zero-point terms added, r²SCAN+rVV10 was off by 0.27 eV on average (31% of their mean size), and too low in 2. On the same structures the error was 0.26 eV (30%) in HSE06-D3(BJ), 0.28 eV (33%) in rev-vdW-DF2, 0.48 eV (56%) in RPBE. Of 5 differences over 0.3 eV between those cases, r²SCAN+rVV10 had the right sign in 3, and was off by 0.45 eV (55%) on average. One reference was measured in supercritical CO₂, and one is our slope through two measured rates. No barrier of a metal precursor, or on a nitride, was checked. As a rough test of energies, one molecule's ligand exchanges in r²SCAN+rVV10 released this share of a whole cycle's measured heat, which includes the film's condensation: 72% for Al₂O₃. RPBE has no dispersion term, so can put a state that dispersion binds, as it does a large adsorbed molecule, far too high. The methods' agreement is therefore also counted without it."], "members": [{"member": "SiH(NMe₂)₃", "note": "Its own record lists a doubt.", "r²SCAN+rVV10": -1.7, "HSE06-D3(BJ)": -1.76, "rev-vdW-DF2": -1.41, "RPBE": -0.45}, {"member": "SiMe₃(NMe₂)", "note": "Its own record lists a doubt.", "r²SCAN+rVV10": -1.06, "HSE06-D3(BJ)": -1.17, "rev-vdW-DF2": -0.92, "RPBE": -0.51}], "agreement": {"margin": 0.03, "all methods but RPBE": {"on_each_member's_sign": {"agree": 2, "disagree": 0}, "on_each_pair's_order": {"agree": 1, "disagree": 0}}, "all methods": {"on_each_member's_sign": {"agree": 2, "disagree": 0}, "on_each_pair's_order": {"agree": 0, "disagree": 1}}, "HSE06-D3(BJ) against r²SCAN+rVV10": {"on_each_member's_sign": {"agree": 2, "disagree": 0}, "on_each_pair's_order": {"agree": 1, "disagree": 0}, "mean_difference": -0.085, "mean_absolute_difference_as_percent_of_the_mean_size": 6.2, "mean_absolute_difference_in_changes_between_members_as_percent_of_their_mean_size": 7.8}, "rev-vdW-DF2 against r²SCAN+rVV10": {"on_each_member's_sign": {"agree": 2, "disagree": 0}, "on_each_pair's_order": {"agree": 1, "disagree": 0}, "mean_difference": 0.215, "mean_absolute_difference_as_percent_of_the_mean_size": 15.6, "mean_absolute_difference_in_changes_between_members_as_percent_of_their_mean_size": 23.4}, "RPBE against r²SCAN+rVV10": {"on_each_member's_sign": {"agree": 2, "disagree": 0}, "on_each_pair's_order": {"agree": 0, "disagree": 1}, "mean_difference": 0.9, "mean_absolute_difference_as_percent_of_the_mean_size": 65.2, "mean_absolute_difference_in_changes_between_members_as_percent_of_their_mean_size": 109.4}}}]}